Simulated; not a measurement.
{"material": "amorphous SiO₂/largely crystalline HfO₂ with an oxide layer of 50% Eu and 50% Nb", "family": "dipole layers between amorphous silica and largely crystalline hafnia", "design": {"dopant": "Eu", "codopant": "Nb", "share": 50}, "added_cations_1e14_per_cm2": {"Eu": 3.63, "Nb": 3.63}, "method": "Learned potentials made this structure. NEP89 quenched the two films, and PET-MAD relaxed them, and then, with every mass set to 25 u, melted the middle of the stack at 5000 K, held it at 3200 K for 4.5 ps, cooled it to 1400 K in 9 ps and then to 100 K, and relaxed it. r²SCAN in VASP at 420 eV (PAW, Γ point, dipole correction) then relaxed it for up to 12 steps, towards 0.12 eV/Å. Atoms tagged 0 stayed where the potentials put them, and those tagged 2 moved as one body. A threshold shift is the vacuum step of a blank, which is the same stack with a layer of HfO₂, less this stack's. The learned potential is poor for open 4f shells, so it melted Y in place of Eu, and only the DFT relaxation tells the two apart. There Eu is trivalent, with its 4f electrons held in the core, so their levels are left out of the gap. Our DFT code has no PAW file of Eu, Gd or Yb with 4f in the core, so VASP calculated these cells. The undoped ones are our DFT code's.", "check_against_measurements": "This method missed its check: for six elements, differences between mean shifts were 0.32 V off, where 0.25 was allowed and predicting no change gives 0.44. That supports a large change's direction, and not its size. The other quantities are unchecked. No measured shift was compared for Eu. No measured shift was compared for Nb.", "limits": "There is no silicon channel, gate metal or fixed charge, and the layer was put at the interface by hand. The potentials have no explicit long-range electrostatics. PET-MAD's energies favour large dipoles more than r²SCAN's do, so it probably exaggerates differences between layers. The slab's free faces can set its gap. The melt's height is fixed by an assumed volume for each oxide, which the added thickness mostly repeats.", "note": "This is one small glass. Its step scatters from glass to glass by 0.6 to 1.2 V, depending on the layer, so only the mean of many is a prediction. A state's shares are of its weight inside VASP's PAW spheres, and another division would give other shares.", "zero_of_the_shifts": "The blank only adds HfO₂ to HfO₂, which should shift nothing, yet its vacuum step lies 0.26 ± 0.05 V from that of the stack with no layer, for an unknown cause. So the zero of these shifts is unsure by about that much, and those from the blank were mostly more negative than the measured ones. This layer's mean shift is negative from the blank and positive from the stack with no layer, so the calculation doesn't show which way it moves a threshold.", "threshold_shift_of_all_cells_V": {"mean": -0.213, "standard_error": 0.067, "cells": 127, "mean_from_the_stack_with_no_layer": 0.052}, "r2SCAN": {"vacuum_step_hafnia_less_silica_eV": -1.526, "slab_gap_eV": 3.575, "highest_filled_state_shares": {"O": 0.91, "Si": 0.0, "Hf": 0.08, "Nb": 0.0, "Eu": 0.0}, "lowest_empty_state_shares": {"O": 0.13, "Si": 0.0, "Hf": 0.11, "Nb": 0.73, "Eu": 0.04}, "threshold_shift_V": -0.045, "largest_force_left_eV_per_angstrom": 0.12, "dopants": {"Eu": {"effective_coordination_number": 4.56, "oxygen_bond_angstrom": 2.251, "share_of_its_oxygens_on_Si": 0.37, "share_of_its_oxygens_on_Hf": 0.32}, "Nb": {"effective_coordination_number": 4.19, "oxygen_bond_angstrom": 1.899, "share_of_its_oxygens_on_Si": 0.11, "share_of_its_oxygens_on_Hf": 0.5}}, "Si_O_Si_bridges": 44, "oxygens_on_one_Si": 8, "O_O_bonds": 0}, "structure_from_the_learned_potentials": {"cell_angstrom": [10.5, 10.5, 29.0], "elements": "O Si Si O O Si Si O O Si O O O O O O Si Si O O O O O Si O O O O O Si O O Si Si Si O O O O O Si O Si O O Si O Si O O O O O O Si Si Si O Si O Si O O O O O Si Si Si O O O O O O O Hf O O Hf Hf O Hf O Hf O O Hf O O O Hf O O Hf O Hf O O Hf O O O O Hf O O O Hf Hf O O O Hf O Hf O Hf O O O Hf O Hf O Hf O O O Hf O O Hf O O Hf O Hf O O O Hf O O O O O O Nb O Nb O O Eu Nb O Eu O O O O O Eu O O Eu O Nb", "tags": "011101101001001000001100111100000101100011010011010001100011010011011000122121121211212112122221111211222212211222212111211221121211122122112122111111111111111111111111", "positions_angstrom": [[3.617, 1.126, 7.173], [0.203, 1.044, 11.326], [7.848, 0.676, 11.685], [7.936, 0.746, 10.034], [2.63, 7.328, 5.346], [6.843, 5.778, 11.57], [3.045, 1.524, 11.25], [6.095, 4.151, 5.583], [6.848, 6.682, 12.858], [1.507, 3.139, 5.969], [9.418, 0.23, 5.8], [1.906, 8.353, 9.698], [2.141, 4.634, 5.73], [0.182, 6.115, 5.792], [6.138, 2.862, 9.914], [10.441, 2.784, 5.636], [6.279, 2.517, 5.773], [1.749, 6.162, 6.122], [7.219, 9.412, 6.651], [8.988, 1.961, 7.723], [3.392, 0.03, 11.76], [7.445, 9.777, 12.291], [2.459, 2.173, 5.072], [8.832, 9.543, 6.752], [6.316, 4.305, 12.064], [4.495, 8.361, 10.939], [8.299, 5.739, 10.788], [4.312, 6.214, 19.428], [9.32, 8.074, 6.356], [2.61, 7.685, 8.441], [4.846, 8.746, 6.113], [6.202, 2.205, 7.372], [6.778, 5.261, 6.573], [9.51, 7.079, 15.194], [9.443, 6.507, 6.728], [10.429, 1.425, 9.775], [9.341, 1.199, 12.177], [1.699, 2.822, 7.564], [9.465, 6.393, 8.359], [7.808, 2.2, 5.321], [0.969, 8.496, 10.987], [5.854, 6.242, 10.382], [3.26, 8.761, 5.889], [10.151, 7.601, 10.73], [5.09, 1.649, 5.056], [9.194, 1.832, 6.098], [2.904, 1.558, 9.636], [3.559, 8.952, 12.129], [9.324, 9.931, 8.251], [0.218, 5.158, 10.654], [3.969, 6.852, 8.755], [2.619, 8.9, 7.367], [6.53, 4.688, 8.073], [0.512, 9.967, 11.334], [5.805, 2.883, 11.487], [3.077, 2.262, 8.2], [6.088, 8.315, 7.019], [6.265, 6.781, 6.528], [9.636, 6.219, 9.993], [1.532, 1.862, 11.837], [3.602, 1.123, 5.542], [4.198, 2.604, 11.644], [8.343, 5.433, 6.229], [1.749, 6.509, 7.729], [6.704, 1.747, 12.193], [2.049, 8.184, 12.212], [5.746, 3.326, 8.45], [9.134, 0.902, 8.95], [5.116, 7.483, 9.726], [5.972, 8.356, 8.652], [3.092, 10.142, 5.039], [4.138, 3.494, 8.3], [1.502, 4.533, 13.49], [0.385, 7.958, 21.937], [0.433, 9.709, 23.892], [1.575, 6.38, 20.322], [1.799, 9.708, 22.417], [3.436, 9.764, 16.611], [8.436, 8.237, 15.058], [7.048, 2.701, 22.436], [0.163, 7.988, 19.827], [5.637, 0.956, 21.947], [8.142, 9.736, 18.684], [1.549, 9.712, 20.29], [9.64, 4.452, 23.528], [1.565, 8.012, 18.324], [8.492, 9.705, 23.958], [10.271, 4.336, 19.889], [1.627, 2.602, 20.243], [8.159, 4.451, 22.149], [9.274, 8.149, 18.199], [7.048, 6.202, 22.435], [3.235, 9.706, 23.952], [8.494, 6.205, 23.957], [1.799, 2.707, 22.415], [6.223, 5.339, 17.625], [5.538, 7.746, 19.917], [9.305, 3.656, 12.97], [4.366, 8.915, 18.838], [7.051, 9.703, 22.431], [9.464, 9.768, 20.188], [6.586, 2.923, 15.358], [5.678, 2.701, 23.908], [5.632, 4.45, 21.949], [1.798, 6.208, 22.417], [2.914, 7.958, 22.133], [9.479, 2.34, 15.579], [8.163, 7.953, 22.144], [9.638, 7.954, 23.527], [6.189, 4.387, 19.579], [6.883, 6.249, 20.26], [5.634, 7.947, 21.949], [8.493, 2.701, 23.961], [9.64, 0.954, 23.526], [5.679, 6.199, 23.908], [5.356, 9.225, 16.968], [0.383, 4.456, 21.936], [5.56, 1.13, 19.766], [6.678, 9.742, 20.307], [9.448, 0.604, 17.905], [0.435, 2.707, 23.893], [2.772, 2.755, 18.398], [3.661, 0.895, 19.277], [4.381, 4.455, 23.53], [5.678, 9.703, 23.899], [2.504, 6.13, 18.5], [3.251, 7.017, 16.668], [2.916, 0.955, 22.131], [6.835, 2.608, 20.313], [4.381, 7.954, 23.53], [1.253, 4.47, 18.527], [8.226, 4.452, 18.857], [0.13, 1.007, 19.875], [2.912, 4.46, 22.134], [0.434, 6.205, 23.894], [2.606, 9.818, 18.52], [0.387, 0.961, 21.936], [4.383, 0.954, 23.528], [5.666, 7.562, 15.851], [1.545, 2.662, 16.477], [8.165, 0.954, 22.141], [8.163, 6.35, 18.156], [3.236, 2.706, 23.944], [3.236, 6.208, 23.949], [1.399, 0.974, 18.2], [9.5, 2.545, 20.006], [5.938, 10.324, 15.361], [6.375, 0.308, 18.024], [5.274, 1.65, 15.479], [3.424, 4.603, 17.271], [10.473, 4.939, 12.595], [9.579, 6.123, 13.796], [0.54, 7.424, 15.476], [2.254, 8.6, 15.142], [4.795, 5.896, 16.392], [0.859, 10.433, 15.454], [6.649, 8.556, 13.842], [4.577, 5.02, 14.848], [6.76, 8.065, 18.24], [4.027, 2.028, 14.216], [8.875, 5.9, 16.265], [4.609, 3.167, 19.294], [2.823, 3.649, 15.023], [4.184, 2.111, 16.871], [4.095, 8.733, 13.621], [8.344, 4.007, 14.924], [9.569, 6.268, 19.738], [0.186, 1.278, 16.461]]}, "structure_after_r2SCAN": {"cell_angstrom": [10.5, 10.5, 29.0], "elements": "O Si Si O O Si Si O O Si O O O O O O Si Si O O O O O Si O O O O O Si O O Si Si Si O O O O O Si O Si O O Si O Si O O O O O O Si Si Si O Si O Si O O O O O Si Si Si O O O O O O O Hf O O Hf Hf O Hf O Hf O O Hf O O O Hf O O Hf O Hf O O Hf O O O O Hf O O O Hf Hf O O O Hf O Hf O Hf O O O Hf O Hf O Hf O O O Hf O O Hf O O Hf O Hf O O O Hf O O O O O O Nb O Nb O O Eu Nb O Eu O O O O O Eu O O Eu O Nb", "tags": "011101101001001000001100111100000101100011010011010001100011010011011000122121121211212112122221111211222212211222212111211221121211122122112122111111111111111111111111", "positions_angstrom": [[3.617, 1.126, 7.173], [0.205, 0.971, 11.34], [7.844, 0.688, 11.605], [7.928, 0.833, 9.975], [2.63, 7.328, 5.346], [6.967, 5.717, 11.55], [3.056, 1.519, 11.239], [6.095, 4.151, 5.583], [7.152, 6.561, 12.871], [1.507, 3.139, 5.969], [9.418, 0.23, 5.8], [1.871, 8.333, 9.692], [2.141, 4.634, 5.73], [0.182, 6.115, 5.792], [6.123, 2.845, 9.908], [10.441, 2.784, 5.636], [6.279, 2.517, 5.773], [1.749, 6.162, 6.122], [7.219, 9.412, 6.651], [8.988, 1.961, 7.723], [3.48, 0.05, 11.756], [7.473, 9.733, 12.077], [2.459, 2.173, 5.072], [8.832, 9.543, 6.752], [6.343, 4.282, 12.027], [4.542, 8.38, 10.88], [8.392, 5.614, 10.727], [4.907, 6.462, 19.346], [9.32, 8.074, 6.356], [2.61, 7.685, 8.441], [4.846, 8.746, 6.113], [6.202, 2.205, 7.372], [6.778, 5.261, 6.573], [9.946, 7.191, 15.094], [9.443, 6.507, 6.728], [10.47, 1.345, 9.779], [9.325, 1.181, 12.154], [1.699, 2.822, 7.564], [9.465, 6.393, 8.359], [7.808, 2.2, 5.321], [1.043, 8.433, 11.058], [5.947, 6.283, 10.422], [3.26, 8.761, 5.889], [10.34, 7.326, 10.937], [5.09, 1.649, 5.056], [9.194, 1.832, 6.098], [2.908, 1.551, 9.632], [3.697, 8.982, 12.105], [9.324, 9.931, 8.251], [0.339, 4.973, 10.384], [3.969, 6.852, 8.755], [2.619, 8.9, 7.367], [6.53, 4.688, 8.073], [0.454, 9.871, 11.363], [5.794, 2.869, 11.478], [3.077, 2.262, 8.2], [6.088, 8.315, 7.019], [6.265, 6.781, 6.528], [9.729, 6.091, 9.941], [1.544, 1.769, 11.85], [3.602, 1.123, 5.542], [4.178, 2.632, 11.635], [8.343, 5.433, 6.229], [1.749, 6.509, 7.729], [6.683, 1.71, 12.171], [2.2, 8.213, 12.22], [5.746, 3.326, 8.45], [9.159, 0.906, 8.936], [5.15, 7.459, 9.713], [5.972, 8.356, 8.652], [3.092, 10.142, 5.039], [4.138, 3.494, 8.3], [1.957, 4.693, 13.144], [1.026, 8.163, 21.871], [1.075, 9.914, 23.826], [2.193, 6.603, 20.278], [2.441, 9.913, 22.351], [4.029, 9.898, 16.628], [8.892, 8.351, 14.846], [7.69, 2.906, 22.369], [0.781, 8.206, 19.778], [6.279, 1.161, 21.881], [8.766, 9.943, 18.661], [2.173, 9.914, 20.254], [10.282, 4.657, 23.461], [2.173, 8.235, 18.279], [9.134, 9.91, 23.891], [10.85, 4.56, 19.85], [2.284, 2.801, 20.188], [8.801, 4.656, 22.082], [9.873, 8.353, 18.164], [7.69, 6.407, 22.369], [3.877, 9.911, 23.885], [9.136, 6.41, 23.891], [2.441, 2.912, 22.348], [6.853, 5.497, 17.633], [6.157, 7.941, 19.867], [9.755, 3.694, 12.868], [4.999, 9.157, 18.852], [7.693, 9.908, 22.365], [10.108, 9.979, 20.14], [7.076, 3.028, 15.257], [6.32, 2.906, 23.842], [6.274, 4.656, 21.883], [2.44, 6.413, 22.351], [3.556, 8.163, 22.067], [10.138, 2.663, 15.556], [8.804, 8.158, 22.078], [10.28, 8.159, 23.461], [6.842, 4.553, 19.554], [7.497, 6.444, 20.203], [6.276, 8.152, 21.882], [9.134, 2.906, 23.894], [10.282, 1.16, 23.46], [6.321, 6.404, 23.842], [5.959, 9.442, 16.974], [1.024, 4.661, 21.869], [6.191, 1.338, 19.714], [7.333, 9.939, 20.266], [10.042, 0.837, 17.893], [1.077, 2.912, 23.826], [3.418, 2.92, 18.362], [4.285, 1.098, 19.272], [5.023, 4.66, 23.463], [6.319, 9.908, 23.832], [3.073, 6.307, 18.472], [3.702, 7.071, 16.61], [3.558, 1.16, 22.065], [7.49, 2.787, 20.269], [5.023, 8.159, 23.463], [1.802, 4.689, 18.479], [8.879, 4.658, 18.85], [0.762, 1.22, 19.837], [3.554, 4.665, 22.067], [1.076, 6.41, 23.827], [3.241, 10.028, 18.515], [1.029, 1.166, 21.869], [5.024, 1.159, 23.462], [6.136, 7.735, 15.921], [2.227, 2.858, 16.467], [8.807, 1.159, 22.074], [8.755, 6.567, 18.176], [3.878, 2.911, 23.878], [3.877, 6.413, 23.882], [2.023, 1.153, 18.167], [10.15, 2.752, 20.021], [6.423, 10.434, 15.289], [7.016, 0.491, 17.992], [5.736, 1.772, 15.367], [4.05, 4.735, 17.356], [10.825, 5.051, 12.38], [9.968, 6.131, 13.779], [0.974, 7.499, 15.387], [2.71, 8.729, 15.195], [5.35, 6.002, 16.43], [1.38, 10.628, 15.41], [6.956, 8.534, 13.774], [5.154, 5.157, 14.838], [7.369, 8.268, 18.208], [4.386, 2.218, 14.186], [9.326, 6.124, 16.258], [5.292, 3.325, 19.244], [3.232, 3.948, 14.827], [4.816, 2.166, 16.909], [4.355, 8.767, 13.549], [8.817, 4.225, 14.859], [10.175, 6.503, 19.736], [0.787, 1.51, 16.444]]}, "run_times": ["melt and quench of 2 cells with the learned potential PET-MAD, 64 runs (168 atoms): 2,501 to 6,194 s each on 4 vCPUs (AMD EPYC, Intel Xeon).", "r²SCAN relaxation in VASP, 128 runs (168 atoms): 1,434 to 18,487 s each on 16 vCPUs (AMD EPYC, Intel Xeon).", "HSE06 single point in VASP, 4 runs (168 atoms): 1,682 to 2,807 s each on 16 vCPUs (AMD EPYC, Intel Xeon)."]}